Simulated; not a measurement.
{"formula": "BaMgSe2", "space_group": "Pnma", "property": "lattice thermal conductivity", "of": {"temperature_K": 300}, "method": {"name": "the phonons' Boltzmann equation with three-phonon, four-phonon and isotope scattering, and wave-like tunnelling between branches, on forces from r²SCAN+rVV10", "program": "The DFT code, phono3py 4.13 and FourPhonon 1.3, with our own scripts for the force constants", "known_error": "In our test of r²SCAN near 300 K on 7 crystals with such strongly damped phonons, it was typically a factor of 1.4 from the measured value, and mostly too low."}, "notes": ["The crystal is taken as perfectly ordered, and any mixing of its elements on one kind of site, as in a solid solution, would usually lower the conductivity, and greatly if their masses differ widely.", "The conductivity is a mean over directions, for the perfect lattice as it is at 0 K, whether or not that survives to this temperature.", "The force constants were fitted to the forces in 86 randomly displaced supercells, with Born charges found by perturbation theory with r²SCAN.", "The strongest bonds set the cubic forces' share, which says little of a loosely held atom.", "The carriers' medians are weighted by the heat that each mode carries, and that of the free path needn't be the product of the other two. These medians follow whichever modes still carry the heat, so more scattering can raise them.", "Branches are counted from the lowest at each wavevector.", "The phonons' mesh has 455 wavevectors, and a listed mode's share of the heat is that of all its equivalent wavevectors together. The modes nearest Γ also stand for the longer waves that the mesh misses, so their shares, and those of the lowest frequencies, depend on the mesh.", "Tunnelling between branches is in the conductivity, and is left out of the shares of the heat and of the medians.", "An element's sites are numbered in the order in which the structure lists them.", "Wavevectors q are in the reciprocal axes of the conventional cell.", "The remaining notes are on the crystal's structure and ground state.", "The gap in r²SCAN+rVV10 is typically 20 to 30% too narrow, by our tests."], "caution": "Some of these results are doubtful; see the notes after them.", "structure": {"cell": {"a": 7.407, "b": 4.364, "c": 13.894}, "sites": [["Ba", "4c", 0.1197, 0.25, 0.1394], ["Mg", "4c", 0.4067, 0.25, 0.8904], ["Se", "4c", 0.1307, 0.25, 0.7527], ["Se", "4c", 0.2111, 0.25, 0.4756]], "relaxed_in": "r²SCAN+rVV10", "starting_structure": "a calculated one from the Alexandria database"}, "values": {"conductivity_W_per_m_K": 1.3, "conductivity_by_axis_W_per_m_K": {"a": 1.2, "b": 1.8, "c": 0.91}, "isotopically_pure_conductivity_W_per_m_K": 1.3, "conductivity_in_100_nm_grains_W_per_m_K": 1.1, "conductivity_by_axis_within_one_100_nm_grain_W_per_m_K": {"a": 1.0, "b": 1.4, "c": 0.78}, "frequency_below_which_heat_is_carried_in_100_nm_grains_cm-1": {"50%": 52, "90%": 128}, "percent_of_heat_by_the_lowest_three_branches_in_100_nm_grains": 49, "lattice_thermal_diffusivity_mm2_per_s": 0.91, "isochoric_heat_capacity_MJ_per_m3_K": 1.41, "heat_carriers": {"median_free_path_nm": 11, "median_speed_km_per_s": 2.0, "median_lifetime_ps": 5.4, "percent_of_heat_capacity_that_carries_half_the_heat": 1.5}, "frequency_below_which_heat_is_carried_cm-1": {"50%": 45, "90%": 119}, "percent_of_heat_by_frequency_cm-1": {"0 to 20": 11, "20 to 40": 32, "40 to 60": 24, "60 to 80": 12, "80 to 100": 4, "100 to 120": 7, "120 to 140": 3, "140 to 160": 1, "160 to 180": 1, "over 180": 5}, "percent_of_heat_by_branch": {"1": 14, "2": 21, "3": 21, "4": 4, "5": 8, "6": 4, "7 to 48": 28}, "modes_that_carry_the_most_heat": [{"branch": 3, "at": "q = (0, 1/13, 0)", "equivalent_wavevectors": 2, "frequency_cm-1": 24, "speed_km_per_s": 4.0, "lifetime_ps": 48, "percent_of_heat": 5.5}, {"branch": 3, "at": "q = (1/7, 1/13, 0)", "equivalent_wavevectors": 4, "frequency_cm-1": 36, "speed_km_per_s": 4.0, "lifetime_ps": 11, "percent_of_heat": 2.1}, {"branch": 3, "at": "q = (0, 1/13, 1/5)", "equivalent_wavevectors": 4, "frequency_cm-1": 32, "speed_km_per_s": 4.0, "lifetime_ps": 11, "percent_of_heat": 2.1}, {"branch": 2, "at": "q = (1/7, 1/13, 1/5)", "equivalent_wavevectors": 8, "frequency_cm-1": 24, "speed_km_per_s": 2.3, "lifetime_ps": 17, "percent_of_heat": 1.9}, {"branch": 1, "at": "q = (0, 1/13, 0)", "equivalent_wavevectors": 2, "frequency_cm-1": 15, "speed_km_per_s": 2.5, "lifetime_ps": 36, "percent_of_heat": 1.7}, {"branch": 3, "at": "q = (1/7, 1/13, 1/5)", "equivalent_wavevectors": 8, "frequency_cm-1": 41, "speed_km_per_s": 3.8, "lifetime_ps": 5.1, "percent_of_heat": 1.6}, {"branch": 2, "at": "q = (1/7, 0, 0)", "equivalent_wavevectors": 2, "frequency_cm-1": 16, "speed_km_per_s": 2.5, "lifetime_ps": 31, "percent_of_heat": 1.6}, {"branch": 3, "at": "q = (1/7, 0, 0)", "equivalent_wavevectors": 2, "frequency_cm-1": 26, "speed_km_per_s": 3.9, "lifetime_ps": 12, "percent_of_heat": 1.5}], "heat_capacity_weighted_anharmonic_linewidth_percent_of_frequency": 4.0, "cubic_forces_at_classical_thermal_displacements_percent_of_harmonic": 20, "four_phonon_percent_of_heat_carrying_phonons_scattering": 11, "tunnelling_percent_of_conductivity": 15}, "ground_state": {"method": "r²SCAN+rVV10", "program": "dft", "energy_above_hull_meV_per_atom": 24, "magnetic_order": "none"}, "notes_on_the_results": {"notes": ["The conductivity would be 13% higher without four-phonon scattering, and unchanged in the relaxation-time approximation.", "Our own correction for the longest sound waves, which phono3py's mesh samples poorly, gives 10% of the conductivity.", "The grains' walls are taken to scatter every phonon. The conductivity in grains includes 0.20 W/(m K) of tunnelling, which was calculated again with the walls' scattering added to the modes' widths. The values by axis within one grain include tunnelling.", "Tunnelling isn't calculated again for the mean values without four-phonon scattering and with one isotope of each element, but is held at 0.20 W/(m K).", "By the fitted force constants, the lowest optical mode at Γ is 39 cm⁻¹, moving the atoms mostly along a, with 62% of its kinetic energy on Ba and 31% on Se (30% on Se1); and the lowest mode of the waves that double the cell, at q = (0, 0, 1/2), is 24 cm⁻¹, moving the atoms mostly along a, with 46% of its kinetic energy on Ba and 46% on Se (26% on Se1 and 20% on Se2). Under 40 cm⁻¹ the fit can be off by tens of cm⁻¹, and can hide a weak instability. A mode can be low because its atoms are heavy, so these shares needn't show which atom is held most loosely.", "At 300 K its phonons are strongly damped. Heat then also shifts their frequencies, which is left out, and can change the value by a third or more.", "A separate calculation of its harmonic spectrum, by frozen waves, found no imaginary mode at its own wavevectors."]}, "run_times": {"this_property": ["Drawing of randomly displaced supercells: 2 s on 4 vCPUs (Intel Xeon).", "r²SCAN+rVV10 single point, 90 runs: from 8 s (48 atoms, 4 k-points) to 2.6 min (80 atoms, 12 k-points) on 16 vCPUs, summing to 41 min.", "r²SCAN DFPT permittivity and Born charges with their ground state (16 atoms, 36 k-points, 120-point k-mesh for the density and further k-points of its own for the field's response): 67 s on 16 vCPUs (AMD EPYC).", "phono3py and FourPhonon, phonon Boltzmann transport with three-phonon scattering and randomly sampled four-phonon processes, after a fit of force constants to given forces (16 atoms, 455 three-phonon q-points): 3.8 min on 16 vCPUs (Intel Xeon).", "Together these used 12 vCPU-hours."]}}